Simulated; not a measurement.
{"formula": "SrGa2SiO6", "space_group": "C2/c", "property": "Seebeck coefficient against doping and temperature", "of": {"carriers": "holes"}, "method": {"name": "Boltzmann equation at a constant relaxation time, on r²SCAN's bands with spin–orbit coupling", "program": "The DFT code and BoltzTraP2 26.3.1", "known_error": "In our only tests with gaps over 1 eV in r²SCAN, on three oxides and TiCoSb, whose gaps reach 2.2 eV, it fell short of all 14 measured coefficients, typically by a third."}, "notes": ["BoltzTraP2 interpolated the bands from 162 k-points that symmetry leaves distinct, and misses further points near the edges by about 1 meV.", "Each mass is that of one parabolic band with as many holes and the same conductivity or Seebeck coefficient.", "The values without an axis are for grains of all orientations side by side. In so low a symmetry the axes are the conductivity's principal ones, which are found anew at each doping and temperature.", "While one sign of carrier conducts, the coefficient depends on how the relaxation time changes with energy, and not on its length. The second set of values has scattering in proportion to the density of states, which in doped crystals missed measurements by more, nearly always falling short, and sometimes had the wrong sign.", "The highest power factor is sought among the dopings of 10¹⁷ to 10²¹ per cm³ that give the coefficient the carriers' own sign, and leave the Fermi level within 0.5 eV of the gap.", "Doping only moves the Fermi level in the static crystal's bands, which is crude at 10²¹ per cm³. Phonon drag and polarons are left out, and whether the crystal can be so doped or so heated isn't calculated.", "The remaining notes are on the crystal's structure and ground state.", "The gap in r²SCAN is typically 20 to 30% too narrow, by our tests."], "values": {"net_doping_per_cm3": [1e+18, 1e+19, 1e+20, 1e+21], "seebeck_coefficient_microvolt_per_K": {"300 K": [618, 421, 229, 80], "600 K": [715, 517, 321, 140], "900 K": [766, 568, 370, 179]}, "seebeck_coefficient_with_scattering_by_density_of_states_microvolt_per_K": {"300 K": [555, 358, 169, 16], "600 K": [648, 449, 253, 71], "900 K": [705, 507, 310, 120]}, "seebeck_coefficient_by_axis_microvolt_per_K": {"best conducting": {"300 K": [621, 424, 232, 81], "600 K": [717, 519, 323, 141], "900 K": [765, 567, 369, 177]}, "second": {"300 K": [616, 419, 227, 77], "600 K": [714, 516, 320, 140], "900 K": [769, 571, 374, 184]}, "third": {"300 K": [613, 416, 224, 78], "600 K": [710, 512, 316, 136], "900 K": [764, 566, 369, 178]}}, "conductivity_over_relaxation_time_1e18_per_ohm_m_s": {"300 K": [0.01, 0.1, 1.0, 7.5], "600 K": [0.0069, 0.069, 0.67, 5.3], "900 K": [0.0046, 0.046, 0.45, 3.9]}, "conductivity_over_relaxation_time_by_axis_1e18_per_ohm_m_s": {"best conducting": {"300 K": [0.017, 0.17, 1.6, 13], "600 K": [0.012, 0.12, 1.1, 9.1], "900 K": [0.0078, 0.078, 0.77, 6.5]}, "second": {"300 K": [0.0075, 0.075, 0.72, 5.3], "600 K": [0.005, 0.049, 0.48, 3.8], "900 K": [0.0033, 0.033, 0.33, 2.8]}, "third": {"300 K": [0.0065, 0.064, 0.62, 4.5], "600 K": [0.0042, 0.042, 0.4, 3.1], "900 K": [0.0028, 0.027, 0.27, 2.3]}}, "fermi_level_below_the_valence_band_top_eV": {"300 K": [-0.12, -0.06, 0.0, 0.11], "600 K": [-0.31, -0.19, -0.07, 0.07], "900 K": [-0.54, -0.36, -0.18, 0.02]}, "conductivity_mass_in_electron_masses": {"300 K": [2.7, 2.8, 2.8, 3.7], "600 K": [4.1, 4.1, 4.2, 5.3], "900 K": [6.1, 6.1, 6.2, 7.3]}, "seebeck_mass_in_electron_masses": {"300 K": [2.6, 2.6, 2.7, 2.8], "600 K": [2.8, 2.8, 2.8, 2.8], "900 K": [2.8, 2.8, 2.7, 2.7]}, "highest_power_factor_over_relaxation_time_1e10_W_per_m_K2_s": {"300 K": 6.2, "600 K": 11, "900 K": 12}, "doping_at_that_power_factor_per_cm3": {"300 K": 3e+20, "600 K": 6e+20, "900 K": 9e+20}, "seebeck_coefficient_at_that_power_factor_microvolt_per_K": {"300 K": 148, "600 K": 176, "900 K": 188}, "gap_of_these_bands_eV": 3.64}, "structure": {"cell": {"a": 10.844, "b": 9.171, "c": 6.293, "beta": 119.79}, "sites": [["Sr", "4e", 0, 0.1854, 0.25], ["Ga", "8f", 0.2015, 0.4411, 0.1553], ["Si", "4e", 0, 0.8126, 0.25], ["O", "8f", 0.0969, 0.2784, 0.9961], ["O", "8f", 0.1022, 0.0854, 0.691], ["O", "8f", 0.1717, 0.4245, 0.4202]], "relaxed_in": "r²SCAN", "starting_structure": "a calculated one from the Alexandria database"}, "ground_state": {"method": "r²SCAN", "program": "dft", "energy_above_hull_meV_per_atom": 60, "magnetic_order": "none"}, "notes_on_the_results": {"notes": ["The bands have a gap of 3.64 eV, against a gap of 3.64 eV without spin–orbit coupling.", "Within 0.3 eV of their top, the valence bands have maxima at the zone-boundary point k = (1, 0, 0) (one valley), at Γ (one valley, 0.20 eV lower) and at a point near k = (0, 0.53, 0.5) (2 valleys, 0.23 eV lower). Here k is in the reciprocal axes of the conventional cell. Valleys with a barrier of under 15 meV between them count as one."]}, "run_times": {"this_property": ["r²SCAN+SOC single point with band energies, 3 runs (20 atoms, 36 k-points): from 30 s (bands at 46 k-points) to 1.8 min (bands at 110 k-points) on 16 vCPUs (Intel Xeon), summing to 3.3 min.", "BoltzTraP2, band interpolation and Boltzmann transport (20 atoms, 12 bands, 162 irreducible k-points): 4 s on 4 vCPUs (AMD EPYC).", "BoltzTraP2, band interpolation and search for valleys (20 atoms, 12 bands, 162 irreducible k-points): 4 s on 4 vCPUs (AMD EPYC).", "Together these used 53 vCPU-minutes."]}}